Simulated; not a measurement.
{"formula": "Ba4O3F2", "space_group": "C2/m", "property": "Seebeck coefficient against doping and temperature", "of": {"carriers": "holes"}, "method": {"name": "Boltzmann equation at a constant relaxation time, on r²SCAN's bands with spin–orbit coupling", "program": "The DFT code and BoltzTraP2 26.3.1", "known_error": "In our only tests with gaps over 1 eV in r²SCAN, on three oxides and TiCoSb, whose gaps reach 2.2 eV, it fell short of all 14 measured coefficients, typically by a third."}, "notes": ["BoltzTraP2 interpolated the bands from 234 k-points that symmetry leaves distinct, and misses further points near the edges by about 1 meV.", "Each mass is that of one parabolic band with as many holes and the same conductivity or Seebeck coefficient.", "While one sign of carrier conducts, the coefficient depends on how the relaxation time changes with energy, and not on its length. The second set of values has scattering in proportion to the density of states, which in doped crystals missed measurements by more, nearly always falling short, and sometimes had the wrong sign.", "Doping only moves the Fermi level in the static crystal's bands, which is crude at 10²¹ per cm³. Phonon drag and polarons are left out, and whether the crystal can be so doped or so heated isn't calculated.", "The remaining notes are on the crystal's structure and ground state.", "The gap in r²SCAN is typically 20 to 30% too narrow, by our tests."], "caution": "Some of these results are doubtful; see the notes after them.", "structure": {"cell": {"a": 13.149, "b": 3.882, "c": 9.948, "beta": 123.81}, "sites": [["Ba", "4i", 0.2326, 0, 0.2945], ["Ba", "4i", 0.4108, 0, 0.1117], ["O", "2a", 0, 0, 0], ["O", "4i", 0.2096, 0, 0.8254], ["F", "4i", 0.3627, 0, 0.6178]], "relaxed_in": "r²SCAN", "starting_structure": "a calculated one from the Alexandria database"}, "values": {"net_doping_per_cm3": [1e+18, 1e+19, 1e+20, 1e+21], "seebeck_coefficient_microvolt_per_K": {"300 K": [727, 529, 329, 123], "600 K": [767, 569, 370, 168], "900 K": [795, 596, 398, 198]}, "seebeck_coefficient_with_scattering_by_density_of_states_microvolt_per_K": {"300 K": [749, 550, 351, 138], "600 K": [762, 563, 364, 154], "900 K": [777, 579, 380, 175]}, "seebeck_coefficient_by_axis_microvolt_per_K": {"best conducting": {"300 K": [731, 532, 333, 125], "600 K": [768, 569, 370, 168], "900 K": [793, 595, 396, 195]}, "second": {"300 K": [666, 467, 268, 75], "600 K": [756, 557, 360, 179], "900 K": [824, 626, 428, 240]}, "third": {"300 K": [660, 462, 262, 60], "600 K": [786, 591, 396, 240], "900 K": [1009, 811, 616, 442]}}, "conductivity_over_relaxation_time_1e18_per_ohm_m_s": {"300 K": [0.0051, 0.051, 0.51, 4.8], "600 K": [0.004, 0.04, 0.4, 3.7], "900 K": [0.003, 0.03, 0.29, 2.7]}, "conductivity_over_relaxation_time_by_axis_1e18_per_ohm_m_s": {"best conducting": {"300 K": [0.015, 0.15, 1.4, 14], "600 K": [0.012, 0.12, 1.2, 11], "900 K": [0.0085, 0.085, 0.84, 7.7]}, "second": {"300 K": [0.00083, 0.0082, 0.078, 0.47], "600 K": [0.00047, 0.0047, 0.046, 0.39], "900 K": [0.00036, 0.0036, 0.036, 0.33]}, "third": {"300 K": [2.3e-05, 0.00023, 0.0022, 0.013], "600 K": [1.3e-05, 0.00013, 0.0013, 0.011], "900 K": [1.7e-05, 0.00017, 0.0017, 0.017]}}, "fermi_level_below_the_valence_band_top_eV": {"300 K": [-0.17, -0.11, -0.05, 0.02], "600 K": [-0.38, -0.26, -0.14, -0.01], "900 K": [-0.61, -0.43, -0.25, -0.06]}, "conductivity_mass_in_electron_masses": {"300 K": [5.5, 5.5, 5.5, 5.9], "600 K": [7.0, 7.0, 7.0, 7.7], "900 K": [9.5, 9.5, 9.6, 11]}, "seebeck_mass_in_electron_masses": {"300 K": [6.1, 6.1, 6.0, 4.7], "600 K": [4.2, 4.2, 4.1, 3.6], "900 K": [3.4, 3.4, 3.4, 3.1]}, "highest_power_factor_over_relaxation_time_1e10_W_per_m_K2_s": {"300 K": 8.7, "600 K": 11, "900 K": 10}, "doping_at_that_power_factor_per_cm3": {"300 K": 5e+20, "600 K": 8e+20, "900 K": 1e+21}, "seebeck_coefficient_at_that_power_factor_microvolt_per_K": {"300 K": 187, "600 K": 192, "900 K": 198}, "gap_of_these_bands_eV": 3.24}, "ground_state": {"method": "r²SCAN", "program": "dft", "energy_above_hull_meV_per_atom": 60, "magnetic_order": "none"}, "notes_on_the_results": {"notes": ["The holes are so heavy that they may hop rather than move in bands, which the calculation assumes.", "The bands have a gap of 3.24 eV, against a gap of 3.28 eV without spin–orbit coupling.", "Within 0.3 eV of their top, the valence bands have maxima at the zone-boundary point k = (0.5, 0.5, −0.5) (2 valleys), at a point near k = (0.98, 0.43, −0.18) (2 valleys, 0.14 eV lower) and at the zone-boundary point k = (1, 0, 0) (one valley, 0.22 eV lower). Here k is in the reciprocal axes of the conventional cell. Valleys with a barrier of under 15 meV between them count as one.", "The values without an axis are for grains of all orientations side by side. In so low a symmetry the axes are the conductivity's principal ones, which are found anew at each doping and temperature. It can conduct under 5% as well along the second and along the third as it does at best, so the coefficient there is of little use.", "The highest power factor is sought among the dopings of 10¹⁷ to 10²¹ per cm³ that give the coefficient the carriers' own sign, and leave the Fermi level within 0.5 eV of the gap. At 900 K it is still rising at one of those limits."]}, "run_times": {"this_property": ["r²SCAN+SOC single point with band energies, 3 runs (9 atoms, 48 k-points): from 13 s (bands at 58 k-points) to 35 s (bands at 160 k-points) on 16 vCPUs (Intel Xeon), summing to 62 s.", "BoltzTraP2, band interpolation and Boltzmann transport (9 atoms, 11 bands, 234 irreducible k-points): 7 s on 4 vCPUs (AMD EPYC).", "BoltzTraP2, band interpolation and search for valleys (9 atoms, 11 bands, 234 irreducible k-points): 4 s on 4 vCPUs (AMD EPYC).", "Together these used 17 vCPU-minutes."]}}